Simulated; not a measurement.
{"formula": "Cu2WTe4", "space_group": "P-42m", "property": "lattice thermal conductivity", "of": {"temperature_K": 300}, "method": {"name": "the phonons' Boltzmann equation with three-phonon, four-phonon and isotope scattering, and wave-like tunnelling between branches, on forces from r²SCAN+rVV10", "program": "The DFT code, phono3py 4.13 and FourPhonon 1.3, with our own scripts for the force constants", "known_error": "In our test of r²SCAN+rVV10 near 300 K on 14 crystals of layers or chains, and none of molecules, it was typically a factor of 1.4 from the measured value, and mostly too high."}, "notes": ["The crystal is taken as perfectly ordered, and any mixing of its elements on one kind of site, as in a solid solution, would usually lower the conductivity, and greatly if their masses differ widely.", "The conductivity is a mean over directions, for the perfect lattice as it is at 0 K, whether or not that survives to this temperature.", "The force constants were fitted to the forces in 148 randomly displaced supercells, with Born charges found by perturbation theory with r²SCAN.", "Across weak bonds the value is the least sure: in three layered crystals, other random supercells moved it by 11 to 24%, and the ratio of the best direction to the worst by up to 37%.", "The strongest bonds set the cubic forces' share, which says little of a loosely held atom.", "The carriers' medians are weighted by the heat that each mode carries, and that of the free path needn't be the product of the other two. These medians follow whichever modes still carry the heat, so more scattering can raise them.", "The carriers' speed along a direction is only its part that way, and the figures that name no direction are of the mean.", "Branches are counted from the lowest at each wavevector.", "The phonons' mesh has 1,859 wavevectors, and a listed mode's share of the heat is that of all its equivalent wavevectors together. The modes nearest Γ also stand for the longer waves that the mesh misses, so their shares, and those of the lowest frequencies, depend on the mesh.", "Tunnelling between branches is in the conductivity, and is left out of the shares of the heat and of the medians.", "The grains' walls are taken to scatter every phonon. The values by axis within one grain include tunnelling.", "Wavevectors q are in the reciprocal axes of the conventional cell.", "The values leave out spin–orbit coupling.", "The remaining notes are on the crystal's structure and ground state.", "r²SCAN+rVV10 puts Cu's and Ag's filled d levels too high, so such a compound's gap is typically 0.6 to 1.1 eV too narrow, and can close."], "structure": {"cell": {"a": 5.734, "c": 6.03}, "sites": [["Cu", "2e", 0.5, 0, 0], ["W", "1a", 0, 0, 0], ["Te", "4n", 0.2499, 0.2499, 0.2611]], "relaxed_in": "r²SCAN+rVV10", "starting_structure": "a guess, made by putting other elements into another crystal's structure, and relaxing or resizing it with learned potentials"}, "values": {"conductivity_W_per_m_K": 3.2, "conductivity_by_axis_W_per_m_K": {"a": 4.3, "b": 4.3, "c": 1.0}, "isotopically_pure_conductivity_W_per_m_K": 3.3, "conductivity_in_100_nm_grains_W_per_m_K": 1.9, "conductivity_by_axis_within_one_100_nm_grain_W_per_m_K": {"a": 2.6, "b": 2.6, "c": 0.56}, "frequency_below_which_heat_is_carried_in_100_nm_grains_cm-1": {"50%": 37, "90%": 90}, "percent_of_heat_by_the_lowest_three_branches_in_100_nm_grains": 71, "lattice_thermal_diffusivity_mm2_per_s": 2.3, "isochoric_heat_capacity_MJ_per_m3_K": 1.4, "heat_carriers": {"median_free_path_nm": 53, "median_speed_km_per_s": 1.5, "median_lifetime_ps": 31, "percent_of_heat_capacity_that_carries_half_the_heat": 1.4}, "heat_carriers_along_the_best_direction": {"median_speed_km_per_s": 1.1, "median_lifetime_ps": 28, "percent_of_heat_capacity_that_carries_half_the_heat": 0.97}, "heat_carriers_along_the_worst_direction": {"median_speed_km_per_s": 0.9, "median_lifetime_ps": 46, "percent_of_heat_capacity_that_carries_half_the_heat": 0.34}, "frequency_below_which_heat_is_carried_cm-1": {"50%": 30, "90%": 67}, "percent_of_heat_by_frequency_cm-1": {"0 to 10": 6, "10 to 20": 25, "20 to 30": 21, "30 to 40": 18, "40 to 50": 12, "50 to 60": 7, "60 to 70": 3, "70 to 80": 1, "80 to 90": 2, "90 to 100": 2, "over 100": 4}, "percent_of_heat_by_branch": {"1": 18, "2": 28, "3": 35, "4": 6, "5": 2, "6": 2, "7 to 21": 9}, "modes_that_carry_the_most_heat": [{"branch": 2, "at": "q = (1/13, 0, 0)", "equivalent_wavevectors": 4, "frequency_cm-1": 8, "speed_km_per_s": 1.7, "lifetime_ps": 590, "percent_of_heat": 4.3}, {"branch": 3, "at": "q = (1/13, 0, 0)", "equivalent_wavevectors": 4, "frequency_cm-1": 14, "speed_km_per_s": 3.1, "lifetime_ps": 160, "percent_of_heat": 3.7}, {"branch": 3, "at": "q = (1/13, 1/13, 0)", "equivalent_wavevectors": 4, "frequency_cm-1": 19, "speed_km_per_s": 2.9, "lifetime_ps": 150, "percent_of_heat": 2.6}, {"branch": 3, "at": "q = (1/13, 1/13, 1/11)", "equivalent_wavevectors": 8, "frequency_cm-1": 21, "speed_km_per_s": 2.7, "lifetime_ps": 79, "percent_of_heat": 2.3}, {"branch": 3, "at": "q = (2/13, 1/13, 1/11)", "equivalent_wavevectors": 16, "frequency_cm-1": 31, "speed_km_per_s": 2.6, "lifetime_ps": 47, "percent_of_heat": 2.2}, {"branch": 3, "at": "q = (1/13, 0, 1/11)", "equivalent_wavevectors": 8, "frequency_cm-1": 16, "speed_km_per_s": 2.6, "lifetime_ps": 63, "percent_of_heat": 2.0}, {"branch": 3, "at": "q = (2/13, 1/13, 0)", "equivalent_wavevectors": 8, "frequency_cm-1": 30, "speed_km_per_s": 2.7, "lifetime_ps": 56, "percent_of_heat": 1.5}, {"branch": 3, "at": "q = (2/13, 0, 1/11)", "equivalent_wavevectors": 8, "frequency_cm-1": 28, "speed_km_per_s": 2.8, "lifetime_ps": 52, "percent_of_heat": 1.4}], "heat_capacity_weighted_anharmonic_linewidth_percent_of_frequency": 1.0, "cubic_forces_at_classical_thermal_displacements_percent_of_harmonic": 19, "four_phonon_percent_of_heat_carrying_phonons_scattering": 9, "tunnelling_percent_of_conductivity": 1}, "ground_state": {"method": "r²SCAN+rVV10", "program": "dft", "energy_above_hull_meV_per_atom": 45, "magnetic_order": "none"}, "notes_on_the_results": {"notes": ["The conductivity would be 11% higher without four-phonon scattering, and 4% lower in the relaxation-time approximation.", "Our own correction for the longest sound waves, which phono3py's mesh samples poorly, gives 9% of the conductivity.", "By the fitted force constants, the lowest optical mode at Γ is 58 cm⁻¹, with 83% of its kinetic energy on Te and 17% on Cu; and the lowest mode of the waves that double the cell, at Z, is 22 cm⁻¹, moving the atoms mostly perpendicular to c, with 63% of its kinetic energy on Te, 22% on W and 16% on Cu. Under 40 cm⁻¹ the fit can be off by tens of cm⁻¹, and can hide a weak instability. A mode can be low because its atoms are heavy, so these shares needn't show which atom is held most loosely.", "A separate calculation of its harmonic spectrum, by frozen waves, found no imaginary mode at its own wavevectors.", "The remaining notes are on the crystal's structure and ground state.", "Another structure of this formula, one built by analogy with a form of Cu₂WSe₄, in space group I-42m, lies 10 meV per atom below the crystal."]}, "run_times": {"this_property": ["Drawing of randomly displaced supercells: 1 s on 4 vCPUs (AMD EPYC).", "r²SCAN+rVV10 single point, 152 runs: from 8 s (21 atoms, 3×3×3 k-mesh) to 2.0 min (35 atoms, 72 k-points) on 16 vCPUs, summing to 67 min.", "r²SCAN DFPT permittivity and Born charges with their ground state (7 atoms, 108 k-points, further k-points of its own for the field's response): 32 s on 16 vCPUs (Intel Xeon).", "phono3py and FourPhonon, phonon Boltzmann transport with three-phonon scattering and randomly sampled four-phonon processes, after a fit of force constants to given forces (7 atoms, 1,859 three-phonon q-points): 3.5 min on 16 vCPUs (Intel Xeon).", "Together these used 19 vCPU-hours."]}}